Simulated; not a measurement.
{"film": "amorphous In–Ga–Zn oxide (In:Ga:Zn = 2:1:2)", "defect": "an oxygen vacancy", "method": "Plane-wave PAW DFT in VASP 6.6.1, with the potentials In_d, Ga_d_GW, Zn, O and H, at 450 eV, in a periodic amorphous cell of about 72 metal atoms, made self-consistent at the one k-point (¼, ¼, ¼). Each run begins with a rough one in PBEsol, which in a charged cell gives a BRMIX warning, as it starts from neutral atoms. Every run is a single point at a structure that r²SCAN relaxed in our DFT code, in a cell that a learned potential had quenched. A defect's structure is a minimum from a search about one site. It needn't be the lowest there, nor its charge the stable one. The cell has one defect for about 100 O, and a uniform background cancels any charge. Its O are matched to the perfect film's by the least movement, which also names any vacant site, and a distance from the defect is from the nearest of that site and its H. The O K edge is the absorption of X-rays by one O's 1s electron, in the dipole approximation, as the mean of three polarisations. The cell is made self-consistent, without spin, with a whole 1s electron or half of one taken from that O and from the cell, in the meta-GGA r²SCAN or LAK. With that density held, the empty levels are found at four special k-points. A line's energy is its level, plus the cost in total energy of the whole hole in the same functional, plus one constant for each method, which puts crystalline ZnO's highest peak at 537.6 eV, the median of seven published spectra, which span 1.1 eV. Lines are Gaussians, 1 eV wide at half height, and there are no vibrations or excitations of a second electron. Everything is for 528 to 548 eV. The edge is where the cross-section first reaches 0.25 Mb, the mean energy is weighted by it, and a peak is a maximum that stands out by 3% of the highest. An initial-state shift is the depth of r²SCAN's 1s level with no hole, less the mean in the perfect cell. For that, the levels of the half of the atoms that lie furthest from the defect are aligned with the perfect cell's. The O is the hydroxyl's, or at a vacancy the one within 4 Å whose level the vacancy changes most, up or down. It's compared with the O at the same site of the perfect film. A film's spectrum would be the mean over all its O. In, Ga and Zn count as bonded to O within 2.65, 2.35 and 2.5 Å, and to H within 2.45, 2.2 and 2.25, and H to O within 1.3.", "film's_making": "The film is modelled by 7 cubic, periodic and stoichiometric cells of 161 atoms, with no surface and no hydrogen of their own. A learned potential cooled each from a melt, at 10 K/ps from 1,900 to 700 K, at no pressure. 1 more of this film's cells was dropped for beginning to crystallise. r²SCAN relaxed the cells to zero pressure, though a cube keeps a shear stress of about 1 GPa, and aged them: it put a vacancy (neutral, and +2) or a proton at each O, or a hydride beside each metal atom, relaxed, undid that and relaxed again, and kept any form that was over 0.04 eV lower with no O–O or metal–metal bond. A wider search can still find lower ones. A sputtered or ALD film isn't made so, and its structure may differ.", "known_errors": "At three sites in r²SCAN with a whole hole, a 3×3×3 mesh in place of the four k-points changed the cross-section by 1% on average, and moved the edge and peaks by at most 0.1 eV, though a faint peak can come or go. No larger cell was tried, and no second code has repeated a spectrum.", "lab_check": "Six measured peaks of crystalline β-Ga₂O₃, In₂O₃ and Mg(OH)₂ were compared with our nearest ones. On the scale that we had fixed beforehand, from the highest peaks of ZnO and MgO, r²SCAN's with a whole hole were 1.0 eV off on average, or 30% of the peaks' spacing, which misses our bar of 15%. That matched different peaks of MgO, so after seeing the spectra we set the scale here on ZnO alone. On it the miss is 0.5 eV (15%) with a whole hole in either functional, which is no fresh test. Half a hole does as well on the oxides, but gives no separate first peak in the hydroxide. The heights weren't checked, and we found no measured spectrum of a film like these or of a defect.", "series": "O K edges: oxygen vacancies in amorphous In–Ga–Zn oxide (In:Ga:Zn = 2:1:2)", "cell": {"name": "cell 1, site 77", "atoms_with_no_defect": "In28 Ga14 Zn28 O91", "side_Å": 12.74, "film's_density_g/cm³": 6.03}, "charge": "0", "metals_about_the_vacant_site_in_the_perfect_film": "In3", "atoms_within_4_Å_of_the_defect_or_described_below,_by_their_numbers_in_this_cell,_xyz_in_Å": "the vacant site: 0.00 0.00 0.00; In 7: -1.13 1.01 1.06; In 18: 1.80 0.49 0.20; O 151: 1.95 -1.26 -0.99; In 13: 0.18 -2.38 -0.88; O 85: -1.47 -1.22 -1.91; O 70: -3.01 0.14 0.60; O 89: 1.82 2.38 -0.77; O 143: -0.95 -0.55 2.91; O 149: 1.99 0.66 2.34; In 3: -1.34 0.66 -2.88; O 82: 0.73 0.82 -3.18; O 150: -1.22 -3.11 0.41; Zn 61: -3.25 -0.77 -1.08; O 97: -0.57 2.17 2.83; O 152: -1.20 2.67 -2.27; Ga 35: 0.51 3.18 -1.85; In 26: 2.06 -0.74 -3.15; Zn 46: 1.39 2.54 2.60; O 126: -2.22 3.13 0.87; In 14: 0.96 -0.57 3.82", "about_this_form": ["In r²SCAN this form's highest filled level lies 0.3 to 0.7 eV under the conduction edge. "], "O": "atom 151", "is": "the most changed O within 4 Å", "neighbours_(and_how_many_O_each_metal_has)": "In at 2.09 Å (5 O), In at 2.12 Å (4 O), In at 2.23 Å (6 O), In at 2.47 Å (7 O)", "from_the_defect_Å": 2.52, "in_the_perfect_film": "In at 2.12 Å (5 O), In at 2.16 Å (6 O), In at 2.21 Å (6 O), In at 2.25 Å (7 O)", "moved_from_there_Å": 0.22, "initial-state_shift_in_r²SCAN_eV": 0.53, "of_which_the_change_from_the_perfect_film_eV": 0.35, "absorption_in_the_perfect_film": {"cross-section_in_Mb_at_every_0.5_eV_from_528_eV": {"r²SCAN, whole hole": "0.00 0.00 0.00 0.00 0.00 0.02 0.06 0.15 0.35 0.68 1.09 1.32 1.19 0.83 0.61 0.50 0.42 0.47 0.55 0.55 0.54 0.61 0.69 0.70 0.63 0.57 0.55 0.51 0.45 0.40 0.39 0.37 0.35 0.35 0.38 0.38 0.38 0.40 0.44 0.43 0.37", "r²SCAN, half a hole": "0.00 0.00 0.00 0.00 0.02 0.05 0.11 0.22 0.40 0.69 1.08 1.36 1.30 1.03 0.80 0.59 0.54 0.62 0.63 0.60 0.66 0.78 0.83 0.79 0.73 0.71 0.70 0.63 0.55 0.51 0.48 0.42 0.41 0.44 0.45 0.44 0.45 0.49 0.49 0.45 0.40", "LAK, whole hole": "0.00 0.00 0.00 0.00 0.00 0.02 0.07 0.16 0.37 0.69 1.07 1.27 1.16 0.83 0.60 0.46 0.39 0.45 0.52 0.51 0.51 0.58 0.66 0.67 0.62 0.56 0.53 0.50 0.44 0.39 0.38 0.37 0.34 0.35 0.39 0.39 0.39 0.40 0.43 0.41 0.36"}, "peaks_in_eV_(and_Mb)": {"r²SCAN, whole hole": "533.6 (1.33), 539.2 (0.71), 547.2 (0.44)", "r²SCAN, half a hole": "533.6 (1.38), 539.0 (0.83), 546.8 (0.50)", "LAK, whole hole": "533.6 (1.28), 539.3 (0.67), 547.1 (0.43)"}, "edge_eV": {"r²SCAN, whole hole": 531.78, "r²SCAN, half a hole": 531.6, "LAK, whole hole": 531.75}, "mean_energy_eV": {"r²SCAN, whole hole": 538.56, "r²SCAN, half a hole": 538.63, "LAK, whole hole": 538.56}}, "absorption_with_the_defect": {"cross-section_in_Mb_at_every_0.5_eV_from_528_eV": {"r²SCAN, whole hole": "0.00 0.00 0.00 0.00 0.00 0.02 0.11 0.37 0.69 0.89 0.98 1.01 0.97 0.78 0.63 0.55 0.52 0.53 0.55 0.56 0.57 0.62 0.63 0.56 0.49 0.45 0.41 0.39 0.36 0.34 0.37 0.38 0.37 0.36 0.35 0.34 0.33 0.34 0.38 0.44 0.45", "r²SCAN, half a hole": "0.00 0.00 0.00 0.00 0.02 0.07 0.24 0.55 0.80 0.94 1.02 1.14 1.14 0.95 0.74 0.66 0.66 0.67 0.66 0.67 0.74 0.80 0.74 0.64 0.59 0.55 0.53 0.47 0.42 0.44 0.46 0.44 0.42 0.41 0.39 0.37 0.37 0.41 0.45 0.47 0.48", "LAK, whole hole": "0.00 0.00 0.00 0.00 0.00 0.03 0.14 0.41 0.68 0.86 0.95 0.98 0.95 0.77 0.62 0.54 0.50 0.50 0.51 0.52 0.54 0.59 0.61 0.54 0.48 0.44 0.40 0.38 0.35 0.33 0.36 0.38 0.37 0.36 0.35 0.34 0.33 0.34 0.38 0.43 0.44"}, "peaks_in_eV_(and_Mb)": {"r²SCAN, whole hole": "533.6 (1.01), 538.8 (0.64), 543.4 (0.38)", "r²SCAN, half a hole": "533.7 (1.17), 538.5 (0.80), 542.9 (0.46)", "LAK, whole hole": "533.6 (0.99), 538.8 (0.61), 543.5 (0.38)"}, "edge_eV": {"r²SCAN, whole hole": 531.3, "r²SCAN, half a hole": 531.02, "LAK, whole hole": 531.23}, "mean_energy_eV": {"r²SCAN, whole hole": 538.23, "r²SCAN, half a hole": 538.15, "LAK, whole hole": 538.23}}, "change_from_the_perfect_film_eV": {"edge": {"r²SCAN, whole hole": -0.48, "r²SCAN, half a hole": -0.58, "LAK, whole hole": -0.52}, "mean energy": {"r²SCAN, whole hole": -0.33, "r²SCAN, half a hole": -0.48, "LAK, whole hole": -0.33}}, "run_times": ["r²SCAN ground state, with core levels and field gradients, in VASP, 2 runs (160 to 161 atoms): 555 to 667 s each on 16 vCPUs (AMD EPYC, Intel Xeon).", "r²SCAN single point with a core hole, and its absorption at that density, in VASP, 2 runs (160 to 161 atoms): 1,822 to 2,552 s each on 16 vCPUs (AMD EPYC, Intel Xeon).", "r²SCAN single point with half a core hole, and its absorption at that density, in VASP, 2 runs (160 to 161 atoms): 1,786 to 2,170 s each on 16 vCPUs (AMD EPYC).", "LAK single point with a core hole, and its absorption at that density, in VASP, 2 runs (160 to 161 atoms): 1,864 to 2,342 s each on 16 vCPUs (AMD EPYC, Intel Xeon).", "LAK ground state, with core levels and field gradients, in VASP, 2 runs (160 to 161 atoms): 755 to 770 s each on 16 vCPUs (AMD EPYC, Intel Xeon)."]}